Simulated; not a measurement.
{"property": "hyperfine couplings of a paramagnetic defect, as ESR and ENDOR would see them", "host": "monoclinic HfO₂", "formula": "HfO2", "defect": "an interstitial B", "symbol": "B_i", "charge": 2, "spin_S": "1/2", "method": "Every coupling is calculated by DFT, and not measured, in the plane-wave PAW program VASP 6.6.1 (a patched build), with the tensors as in Szász, Hornos, Marsman and Gali (Phys. Rev. B 88, 075202). Each is under its method's name: the screened hybrid HSE06; DD-PBE0, an unscreened hybrid with a share of 1/ε∞ = 0.22 of exact exchange (with ε∞ from r²SCAN in our DFT code); the meta-GGA r²SCAN; or the GGA PBEsol. With less exact exchange a trapped carrier tends to spread further. The cell has 144 sites, on r²SCAN's lattice from our DFT code, with the Γ point alone, a cutoff of 400 eV and the PAW files B, Hf_sv and O. The starting structure and the spin came from an earlier search over sites, shapes and spins, in r²SCAN and HSE06 in our DFT code. HSE06 relaxed it at that spin, aiming at forces under 0.05 eV/Å. Each method was then made self-consistent at that one structure and spin, from HSE06's orbitals. The contact term includes VASP's perturbative term for the core's polarisation at B and O, which VASP finds with a GGA's potential in every method. It leaves out the frozen core's polarisation at Hf. No quadrupole coupling is given for Hf, as the field gradient there depends too much on the PAW file or on spin–orbit coupling. The calculation is scalar-relativistic, with no spin–orbit coupling, and so has no g shift and no orbital term. It has no vibrations either. Nuclear spins, moments and abundances are from EasySpin's table, after Stone (IAEA INDC(NDS)-0658 and 0650).", "lab_check": "For nuclei other than transition-metal guests' own, the method passed its check against 73 measured couplings of 45 centres: HSE06's median error in a coupling's size was 7%, with 65 within 30%. DD-PBE0's was 7%, r²SCAN's 10% and PBEsol's 19%. HSE06's median error in 16 measured quadrupole couplings' sizes was 8%, and 58 of 71 centres had the point group of their source's model. Signs weren't checked, and many of the measured values were read from abstracts or from others' tables. Another 8 measured centres have no finished calculation.", "known_error": "In tests in HSE06 on a few centres, the largest coupling of the atom with the most spin changed by up to 7% in a cell twice as large (5 centres, in SiC, AlN, Si₃N₄ and HfO₂), by up to 3% with a higher cutoff and finer grids (9 centres), and by under 1% when relaxed further (10). In the first two of those tests, weaker couplings changed by up to 11% and 6%. All of those were at the Γ point. For five more centres in smaller cells of InGaZnO₄, In₂O₃ and ZnO, three of them at a mean-value point, the higher cutoff and finer grids changed none by over 4%. In narrower gaps the spin reaches further, and the errors are larger: for Se⁺ in Si, in PBEsol, 512 sites on a mesh changed the nearest Si's coupling by about 20%, and a weaker one by over a factor of two. Each PAW file was tested on a few small radicals or free ions, against all-electron X2C in PySCF in the same functional, with the coupling's operator by our own code. Each isotope below has VASP's error in a for the worst test with s-like spin, and for the worst with pure p or d spin, whose a comes from polarisation alone, where there was such a test. Those errors are percentages of the all-electron HSE06 value, and a positive one lies on the side away from zero. With p or d spin, much of r²SCAN's and PBEsol's difference from HSE06 in a is this error in the core's treatment, so b and the atoms' spins compare the functionals more fairly. The field gradients weren't tested in that way. Quadrupole couplings of B, Zn, Ga, Ge and In may be somewhat off. Searching 47 defects again, with three times the random moves, found a state that was over 0.1 eV lower at 5 of their 154 stable charges (3%), all in oxides.", "definitions": "Couplings are for H = S·A·I, with the state's whole spin S, and include the sign of the isotope's magnetic moment. The isotropic part a is the contact term. The axial part b is half of the dipolar principal value of largest size, so an axial tensor has a + 2b along its axis and a − b across it. At g = 2, 28.0 MHz splits a line by 1 mT. Vzz is the electric field gradient's principal value of largest size, and η is |Vxx − Vyy|/|Vzz|. In the methods other than HSE06, b and Vzz are from the principal values whose axes lie nearest to HSE06's. An atom's spin is the net spin, in electrons, of all the space that is nearer to it than to any other atom, so a vacancy's is shared among its neighbours. The parts by angular momentum are those within its PAW sphere, which misses much of a diffuse orbital and can take in some of a neighbour's. Places are in Å from the defect's middle. They and the axes are in the Cartesian frame of the primitive cell below. A small v is a vacancy.", "notes": ["In the search this charge was never the lowest, at any Fermi level in the gap, so it would be seen only out of equilibrium, as after light or irradiation."], "structure_in_HSE06": {"in_words": "One B lies between the sites, with 3 O at 1.44 to 1.48 Å and 3 Hf at 2.60 to 2.71 Å.", "atoms_as_element_x_y_z_spin": ["B 0.00 0.00 0.00 0.50", "O -0.62 -1.17 0.55 0.07", "O -0.95 1.01 -0.42 0.04", "O 0.92 0.65 0.96 0.04", "O 1.78 0.94 -1.37 0.06", "Hf -2.55 -0.24 0.41 0.01", "Hf 0.67 2.52 -0.17 0.00", "Hf 0.13 -0.66 2.63 0.00", "O -1.60 0.43 2.21 0.00", "O 1.62 -1.78 1.54 0.00", "Hf 2.85 -0.22 0.26 0.01", "Hf 1.01 -0.61 -2.66 0.10", "Hf 0.64 -2.85 -0.14 0.01", "O -0.13 -2.19 -2.00 0.04"]}, "spin_on_all_atoms_by_element": {"HSE06": {"B": 0.5, "Hf": 0.16, "O": 0.34}, "DD-PBE0": {"B": 0.5, "Hf": 0.16, "O": 0.34}, "r²SCAN": {"B": 0.5, "Hf": 0.16, "O": 0.34}, "PBEsol": {"B": 0.44, "Hf": 0.2, "O": 0.36}}, "isotopes": {"¹¹B": {"I": "3/2", "γ/2π_MHz/T": 13.663, "Q_barn": 0.04059, "natural_abundance_percent": 80.1, "tests_on_radicals": {"with s-like spin": {"all_electron_a_in_HSE06_MHz": 375, "VASP's_error_percent": {"HSE06": 1, "r²SCAN": 2, "PBEsol": 4}}, "with pure p spin": {"all_electron_a_in_HSE06_MHz": -22.0, "VASP's_error_percent": {"HSE06": 99, "r²SCAN": -81, "PBEsol": 5}}, "VASP's_error_in_b_in_HSE06_percent": 2}}, "¹⁷O": {"I": "5/2", "γ/2π_MHz/T": -5.774, "Q_barn": -0.0256, "natural_abundance_percent": 0.038, "tests_on_radicals": {"with s-like spin": {"all_electron_a_in_HSE06_MHz": -275, "VASP's_error_percent": {"HSE06": 3, "r²SCAN": 15, "PBEsol": 6}}, "with pure p spin": {"all_electron_a_in_HSE06_MHz": -58.8, "VASP's_error_percent": {"HSE06": 5, "r²SCAN": 69, "PBEsol": 19}}, "VASP's_error_in_b_in_HSE06_percent": 2}}, "¹⁷⁷Hf": {"I": "7/2", "γ/2π_MHz/T": 1.728, "Q_barn": 3.37, "natural_abundance_percent": 18.6, "tests_on_radicals": {"with pure d spin": "none", "with s-like spin": {"all_electron_a_in_HSE06_MHz": 511, "VASP's_error_percent": {"HSE06": 10, "r²SCAN": 10, "PBEsol": 12}}, "VASP's_error_in_b_in_HSE06_percent": -7}}}, "about_the_shells": "No symmetry was imposed on the runs. The approximate point group has those of the crystal's operations that keep the nearby atoms within 0.07 Å (0.2 Å in a flexible network, if its bonds match), and the main spins and their couplings within 15%, in HSE06 or on a mesh if one was run. Spins and tensors are averaged over it, since the supercell and its k-point often have less symmetry than the defect. Where they split like nuclei by more than that, the group found is too low. A shell is the nuclei of one element that lie about as far from the defect's middle and whose principal values match within about 5% of the largest, by symmetry or by chance. Its values are their mean, and its place, neighbours and axis are those of one of them. Only the defect's own atoms, those with the most spin and the most strongly coupled are given, and none that lies nearly as close to the defect's image in the next cell. The values are for one frozen structure, whose spin can be gathered on fewer atoms than ESR finds. A real centre that hops or tunnels between like distortions shows their average, and one on another of the host's sites may differ.", "approximate_point_group": "C1", "shells": [{"nucleus": "¹¹B", "count": 1, "role": "the defect's own and the one with the most spin in HSE06", "place_Å": "0.00 0.00 0.00", "neighbours": "3 O at 1.44 to 1.48 Å and 3 Hf at 2.60 to 2.71 Å", "spin_on_each_atom": {"HSE06": 0.501, "DD-PBE0": 0.497, "r²SCAN": 0.499, "PBEsol": 0.442}, "spin_in_its_sphere_in_HSE06": {"s": 0.062, "p": 0.208}, "isotropic_a_MHz": {"HSE06": 289, "DD-PBE0": 287, "r²SCAN": 320, "PBEsol": 251}, "core's_part_of_a_in_HSE06_MHz": -32.0, "axial_b_MHz": {"HSE06": 29.8, "DD-PBE0": 29.6, "r²SCAN": 30.3, "PBEsol": 26.1}, "principal_values_in_HSE06_MHz": [349, 261, 259], "axis_of_b_in_HSE06": "-0.54 0.31 0.78", "quadrupole_coupling_eQVzz/h_MHz": {"HSE06": -0.33, "DD-PBE0": -0.33, "r²SCAN": -0.29, "PBEsol": -0.36}, "η_in_HSE06": 0.95}, {"nucleus": "¹⁷O", "count": 1, "place_Å": "-0.62 -1.17 0.55", "from_the_nearest_atom_with_the_most_spin_Å": 1.44, "neighbours": "1 B at 1.44 Å and 3 Hf at 2.15 to 2.26 Å", "spin_on_each_atom": {"HSE06": 0.066, "DD-PBE0": 0.066, "r²SCAN": 0.065, "PBEsol": 0.065}, "spin_in_its_sphere_in_HSE06": {"s": 0.004, "p": 0.043}, "isotropic_a_MHz": {"HSE06": -34.4, "DD-PBE0": -33.7, "r²SCAN": -39.6, "PBEsol": -26.9}, "core's_part_of_a_in_HSE06_MHz": 7.66, "axial_b_MHz": {"HSE06": -10.8, "DD-PBE0": -10.8, "r²SCAN": -10.9, "PBEsol": -10.0}, "principal_values_in_HSE06_MHz": [-56.0, -23.7, -23.4], "axis_of_b_in_HSE06": "-0.60 0.02 0.80", "quadrupole_coupling_eQVzz/h_MHz": {"HSE06": -2.93, "DD-PBE0": -2.93, "r²SCAN": -2.92, "PBEsol": -2.72}, "η_in_HSE06": 0.58}, {"nucleus": "¹⁷O", "count": 1, "place_Å": "1.78 0.94 -1.37", "from_the_nearest_atom_with_the_most_spin_Å": 2.43, "neighbours": "4 Hf at 2.08 to 2.27 Å", "spin_on_each_atom": {"HSE06": 0.061, "DD-PBE0": 0.061, "r²SCAN": 0.059, "PBEsol": 0.061}, "spin_in_its_sphere_in_HSE06": {"s": 0.004, "p": 0.032}, "isotropic_a_MHz": {"HSE06": -35.2, "DD-PBE0": -34.6, "r²SCAN": -38.9, "PBEsol": -27.9}, "core's_part_of_a_in_HSE06_MHz": 5.3, "axial_b_MHz": {"HSE06": -7.45, "DD-PBE0": -7.47, "r²SCAN": -7.55, "PBEsol": -7.24}, "principal_values_in_HSE06_MHz": [-50.2, -27.8, -27.8], "axis_of_b_in_HSE06": "0.74 0.53 -0.41", "quadrupole_coupling_eQVzz/h_MHz": {"HSE06": -1.32, "DD-PBE0": -1.31, "r²SCAN": -1.3, "PBEsol": -1.2}, "η_in_HSE06": 0.58}, {"nucleus": "¹⁷⁷Hf", "count": 1, "place_Å": "1.01 -0.61 -2.66", "from_the_nearest_atom_with_the_most_spin_Å": 2.91, "neighbours": "7 O at 2.05 to 2.27 Å", "spin_on_each_atom": {"HSE06": 0.097, "DD-PBE0": 0.097, "r²SCAN": 0.096, "PBEsol": 0.102}, "spin_in_its_sphere_in_HSE06": {"s": 0.001, "p": 0.003, "d": 0.066}, "isotropic_a_MHz": {"HSE06": 21.5, "DD-PBE0": 21.6, "r²SCAN": 17.4, "PBEsol": 23.9}, "axial_b_MHz": {"HSE06": 5.77, "DD-PBE0": 5.85, "r²SCAN": 5.44, "PBEsol": 5.93}, "principal_values_in_HSE06_MHz": [33.0, 16.5, 14.9], "axis_of_b_in_HSE06": "-0.52 0.15 0.84"}, {"nucleus": "¹⁷O", "count": 1, "place_Å": "-0.95 1.01 -0.42", "from_the_nearest_atom_with_the_most_spin_Å": 1.44, "neighbours": "1 B at 1.44 Å and 3 Hf at 2.20 to 2.31 Å", "spin_on_each_atom": {"HSE06": 0.04, "DD-PBE0": 0.04, "r²SCAN": 0.038, "PBEsol": 0.039}, "spin_in_its_sphere_in_HSE06": {"s": 0.002, "p": 0.022}, "isotropic_a_MHz": {"HSE06": -17.8, "DD-PBE0": -17.5, "r²SCAN": -21.6, "PBEsol": -13.3}, "core's_part_of_a_in_HSE06_MHz": 4.03, "axial_b_MHz": {"HSE06": -6.21, "DD-PBE0": -6.17, "r²SCAN": -6.04, "PBEsol": -5.47}, "principal_values_in_HSE06_MHz": [-30.2, -11.7, -11.5], "axis_of_b_in_HSE06": "-0.62 0.38 0.69", "quadrupole_coupling_eQVzz/h_MHz": {"HSE06": -3.64, "DD-PBE0": -3.63, "r²SCAN": -3.57, "PBEsol": -3.38}, "η_in_HSE06": 0.98}, {"nucleus": "¹⁷O", "count": 1, "place_Å": "2.23 -1.70 -1.09", "from_the_nearest_atom_with_the_most_spin_Å": 3.01, "neighbours": "4 Hf at 2.11 to 2.26 Å", "spin_on_each_atom": {"HSE06": 0.054, "DD-PBE0": 0.054, "r²SCAN": 0.053, "PBEsol": 0.057}, "spin_in_its_sphere_in_HSE06": {"s": 0.002, "p": 0.03}, "isotropic_a_MHz": {"HSE06": -16.1, "DD-PBE0": -15.7, "r²SCAN": -18.4, "PBEsol": -12.1}, "core's_part_of_a_in_HSE06_MHz": 5.18, "axial_b_MHz": {"HSE06": -6.68, "DD-PBE0": -6.71, "r²SCAN": -6.95, "PBEsol": -6.87}, "principal_values_in_HSE06_MHz": [-29.4, -9.44, -9.37], "axis_of_b_in_HSE06": "0.82 -0.46 -0.34", "quadrupole_coupling_eQVzz/h_MHz": {"HSE06": 0.49, "DD-PBE0": 0.49, "r²SCAN": 0.51, "PBEsol": 0.48}, "η_in_HSE06": 0.73}, {"nucleus": "¹⁷O", "count": 1, "place_Å": "0.92 0.65 0.96", "from_the_nearest_atom_with_the_most_spin_Å": 1.48, "neighbours": "1 B at 1.48 Å and 3 Hf at 2.20 to 2.26 Å", "spin_on_each_atom": {"HSE06": 0.039, "DD-PBE0": 0.039, "r²SCAN": 0.037, "PBEsol": 0.038}, "spin_in_its_sphere_in_HSE06": {"s": 0.002, "p": 0.022}, "isotropic_a_MHz": {"HSE06": -16.4, "DD-PBE0": -16.2, "r²SCAN": -20.4, "PBEsol": -13.0}, "core's_part_of_a_in_HSE06_MHz": 3.91, "axial_b_MHz": {"HSE06": -6.1, "DD-PBE0": -6.06, "r²SCAN": -6.06, "PBEsol": -5.48}, "principal_values_in_HSE06_MHz": [-28.6, -10.5, -10.2], "axis_of_b_in_HSE06": "-0.21 0.51 0.83", "quadrupole_coupling_eQVzz/h_MHz": {"HSE06": -3.12, "DD-PBE0": -3.12, "r²SCAN": -3.1, "PBEsol": -2.93}, "η_in_HSE06": 0.39}, {"nucleus": "¹⁷⁷Hf", "count": 1, "place_Å": "3.31 1.97 -2.33", "from_the_nearest_atom_with_the_most_spin_Å": 4.5, "neighbours": "7 O at 2.01 to 2.32 Å", "spin_on_each_atom": {"HSE06": 0.01, "DD-PBE0": 0.01, "r²SCAN": 0.011, "PBEsol": 0.012}, "spin_in_its_sphere_in_HSE06": {"s": 0.001, "p": 0.001, "d": 0.01}, "isotropic_a_MHz": {"HSE06": 24.9, "DD-PBE0": 25.3, "r²SCAN": 25.0, "PBEsol": 27.5}, "axial_b_MHz": {"HSE06": 1.07, "DD-PBE0": 1.09, "r²SCAN": 0.99, "PBEsol": 1.16}, "principal_values_in_HSE06_MHz": [27.1, 23.9, 23.8], "axis_of_b_in_HSE06": "0.77 0.55 -0.32"}], "agreement_between_methods": {"about": "Each is against HSE06. The overlap is 1 − Σ|s − s′|/Σ(|s| + |s′|) over all atoms, and is 1 where their spins are the same. The counts and the mean are over the shells above that have a principal value of 5 MHz or more in HSE06, and the mean is of the changes' sizes, in the principal value whose axis lies nearest to that of HSE06's largest. DD-PBE0 has nearly HSE06's share of exact exchange in this host, so their agreement is little test.", "DD-PBE0": {"overlap_of_the_atoms'_spins": 1.0, "shells_with_the_same_sign_of_a": "8 of 8", "same_strongest_shell": true, "mean_change_in_the_largest_principal_value_percent": 1}, "r²SCAN": {"overlap_of_the_atoms'_spins": 0.99, "shells_with_the_same_sign_of_a": "8 of 8", "same_strongest_shell": true, "mean_change_in_the_largest_principal_value_percent": 9}, "PBEsol": {"overlap_of_the_atoms'_spins": 0.94, "shells_with_the_same_sign_of_a": "8 of 8", "same_strongest_shell": true, "mean_change_in_the_largest_principal_value_percent": 14}}, "host_crystal": {"space_group": "P2_1/c", "primitive_cell_Å": ["5.1136 0.0000 -0.0068", "0.0000 5.1816 0.0000", "-0.8647 0.0000 5.2237"], "supercell_matrix": [[-1, 2, -1], [1, 2, 1], [2, -1, -1]], "nearest_image_Å": 12.4}, "run_times": ["a rough start in PBEsol or PBEsol+U, an HSE06 relaxation, and the couplings in HSE06 and then in the three other methods, in VASP (145 atoms): 5,507 s on 16 vCPUs (AMD EPYC)."]}